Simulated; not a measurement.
{"formula": "BaRuSi", "space_group": "P4/nmm", "property": "electric field gradients and quadrupole couplings", "method": {"name": "r²SCAN", "program": "dft", "known_error": "In our tests on 74 crystals, 83 quadrupole couplings of various elements lay typically 10% from the measured ones, and within 25% four times in five, though small ones can be far off."}, "notes": ["The gradients are for atoms at rest. Vzz is the tensor's principal value of largest size. A coupling is the size of eQVzz/h, for the isotope's tabulated quadrupole moment Q (Stone, IAEA, INDC(NDS)-0833, 2021)."], "caution": "Some of these results are doubtful; see the notes after them.", "structure": {"origin_choice": 2, "cell": {"a": 4.293, "c": 9.711}, "sites": [["Ba", "2c", 0.25, 0.25, 0.273], ["Ru", "2a", 0.75, 0.25, 0], ["Si", "2c", 0.25, 0.25, 0.8968]], "relaxed_in": "r²SCAN", "starting_structure": "a calculated one, made by putting other elements into a structure from the Materials Project or the Crystallography Open Database and relaxing it with the learned potential PET-OMat"}, "values": {"sites": {"Ba": {"Vzz_1e21_V_per_m2": -6.32, "asymmetry": 0.0, "Vzz_axis": "along c (towards a neighbouring Si)", "isotope": "137Ba", "quadrupole_coupling_size_MHz": 36.1, "highest_NQR_line_MHz": 18.0}, "Ru": {"Vzz_1e21_V_per_m2": 9.84, "asymmetry": 0.0, "isotope": "101Ru", "quadrupole_coupling_size_MHz": 109, "highest_NQR_line_MHz": 32.8}, "Si": {"Vzz_1e21_V_per_m2": 2.04, "asymmetry": 0.0}}}, "ground_state": {"method": "r²SCAN", "program": "dft", "energy_above_hull_meV_per_atom": 0, "magnetic_order": "none"}, "notes_on_the_results": {"notes": ["At Ru and Si, a coarser mesh of k-points may change the gradient by up to a quarter, or by 0.04 × 10²¹ V/m² where it is small.", "The remaining notes are on the crystal's structure and ground state.", "The crystal's relaxation moved far from the starting structure."]}, "run_times": {"this_property": ["r²SCAN single point with electric field gradients (6 atoms, 2,250 k-points): 9 s on 16 vCPUs (AMD EPYC).", "r²SCAN single point with electric field gradients (6 atoms, 1,024 k-points): 13 s on 4 vCPUs (AMD EPYC).", "Together these used 3.3 vCPU-minutes."]}}